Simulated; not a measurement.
{"formula": "GaAl3As4", "space_group": "P-43m", "property": "point defect", "of": {"defect": "As vacancy"}, "method": {"name": "r²SCAN supercell at one k-point, searched from several starting structures in PBEsol, corrected for its size, and set against HSE06's band edges", "program": "VASP 6.6.1, with our DFT code for the band edges and the permittivity, and pydefect 0.10.1 for the correction", "known_error": "Seven anion vacancies' levels were 0.6 eV from measured ones on average; formation energies were 0.5 eV off for Schottky and Frenkel pairs, nearly all in halides, and a like calculation of neutral oxygen vacancies was 0.8 eV off."}, "notes": ["The remaining notes are on the crystal's structure and ground state.", "The gap in r²SCAN is typically 20 to 30% too narrow, by our tests."], "caution": "Some of these results are doubtful; see the notes after them.", "structure": {"cell": {"a": 5.677}, "sites": [["Ga", "1a", 0, 0, 0], ["Al", "3c", 0, 0.5, 0.5], ["As", "4e", 0.2504, 0.2504, 0.2504]], "relaxed_in": "r²SCAN", "starting_structure": "an ordered model of a disordered alloy, made by putting other elements into a structure from the Materials Project or the Crystallography Open Database and relaxing it with the learned potential PET-OMat"}, "values": {"host_band_gap_eV": 1.9, "stable_charges": [3, 1, -1], "further_charges_may_be_stable": true, "transition_levels": [{"charges": "+3/+1", "above_valence_band_eV": 0.25, "below_conduction_band_eV": 1.65}, {"charges": "+1/-1", "above_valence_band_eV": 1.06, "below_conduction_band_eV": 0.84}], "formation_energy_with_fermi_level_at_valence_band_top_eV": {"+3": 1.94, "+2": 2.26, "+1": 2.44, "0": 3.57, "-1": 4.57, "-2": 6.6, "-3": 8.73}, "formation_energy_with_fermi_level_in_mid_gap_eV": 3.39, "growth_for_these_energies": {"favours_the_defect": "most", "chemical_potentials_from_elements_at_0_K_eV": {"As": -0.91}, "in_equilibrium_with": ["elemental Ga", "solid AlAs from the Materials Project"]}, "opposite_growth": {"chemical_potentials_from_elements_at_0_K_eV": {"As": 0.0}, "in_equilibrium_with": ["elemental As"], "adds_to_formation_energy_eV": 0.91}, "capture_of_a_carrier": {"charge_before": -1, "captures": "hole", "zero_phonon_line_eV": 1.0, "relaxation_energy_eV": 0.41, "mean_phonon_energy_meV": 22, "huang_rhys_factor": 18.4, "classical_barrier_to_nonradiative_capture_eV": 0.21, "emission_peak_if_radiative_eV": 0.59, "emission_width_at_300_K_eV": 0.35}}, "ground_state": {"method": "r²SCAN", "program": "our DFT code", "energy_above_hull_meV_per_atom": 3, "magnetic_order": "none"}, "notes_on_the_results": {"notes": ["Charges from +3 to −3 were calculated, in a supercell of 48 atoms whose images lie 9.8 Å apart. There, at one mean-value k-point, away from Γ, VASP relaxed 19 defect structures with PBEsol, and then, with r²SCAN, the best at each charge that the defect held. A relaxation stops, often at its first step in the second functional, once it is predicted to gain under 4 meV more in the first or 8 meV in the second, and that gain is counted. One that runs out of steps may have up to 50 meV left. The size correction (after Kumagai and Oba) uses a static permittivity of 11.0.", "Aligned by the mean electrostatic potential, HSE06's valence-band top lies 0.21 eV below r²SCAN's, and its conduction-band bottom 0.18 eV above r²SCAN's, whose gap is 1.51 eV with the supercell's settings. Unless it is said below, a deep level stays put while those edges move, so its depth changes by that edge's shift.", "The level (+3/+1) takes more than one electron at once, but there the charge +2 lies 0.06 eV higher, so near that a negative U isn't shown. The level (+1/−1) takes more than one electron at once, but there the charge 0 lies 0.07 eV higher, so near that a negative U isn't shown.", "At a charge of +3, its nearest Ga (at first 2.46 Å away) moves about 0.55 Å outwards, and its 3 nearest Al (at first 2.46 Å away) move about 0.55 Å outwards. At a charge of +1, its nearest Ga (at first 2.46 Å away) moves about 0.45 Å outwards, and its 3 nearest Al (at first 2.46 Å away) move about 0.2 Å inwards. At a charge of −1, its nearest Ga (at first 2.46 Å away) moves about 0.4 Å inwards, and its 3 nearest Al (at first 2.46 Å away) move about 0.35 Å inwards.", "At a charge of −3 it or the atoms near it can rearrange, but the best such structure that was found misses being stable by 0.36 eV where it comes nearest: its nearest Ga (at first 2.46 Å away) moves about 0.65 Å inwards, and its 3 nearest Al (at first 2.46 Å away) move by 0.5 to 0.7 Å inwards.", "These energies put the crystal 3 meV per atom above its competing phases of other formulas, which is within the functional's error, so it is taken as level with them, which narrows the chemical potentials' range or fixes them.", "At a charge of −1 the defect can capture a hole from the valence-band top, which frees 1.00 eV. The atoms then move, by 4.0 amu^½ Å in mass-weighted distance, and give 0.41 eV to phonons, so the emission peaks at 0.59 eV. Of that relaxation, 0.03 eV is the correction for the cell's size, mostly for the ions' polarisation beyond it. The motion and its forces are only those within the cell. By the forces that set off that motion, the phonons' mean energy is 22 meV, and so the Huang–Rhys factor is 18. That makes the band 0.23 eV wide at half its height in the cold, and 0.35 eV at 300 K. The two states' parabolas cross 0.21 eV up, which is the classical barrier to capture without light. Any error in HSE06's gap passes into these energies. This capture is at the level (0/−1), 1.00 eV above the valence-band top and 0.90 eV below the conduction-band bottom. That isn't among the levels above, since the state at a charge of 0 misses being stable by 0.07 eV where it comes nearest. In that state, with one unpaired electron and 41% of the atoms' spin on one Ga and two Al, its nearest Ga (at first 2.46 Å away) moves about 0.35 Å inwards, and its 3 nearest Al (at first 2.46 Å away) move about 0.25 Å inwards. Stiff modes rule the phonons' mean energy, so the Huang–Rhys factor is a lower bound. In our tests in GaN, this method's emission peaks were 0.15 to 0.9 eV too low.", "That near the valence-band top, and at so high a charge, (+3/+1) may not lie in the gap at all, given the error of the correction for the cell's size.", "The size correction reaches 1.8 eV, so the energy at a charge of −3 is less sure."]}, "run_times": {"this_property": ["Our DFT code, r²SCAN single point (8 atoms, 54 k-points): 6 s on 4 vCPUs (AMD EPYC).", "Our DFT code, HSE06 single point with band energies (8 atoms, 54 k-points, bands at 1 k-point): 14 s on 16 vCPUs (AMD EPYC).", "Our DFT code, r²SCAN single point with band energies (8 atoms, 5×5×5 k-mesh, bands at 4 k-points): 4 s on 4 vCPUs (AMD EPYC).", "Our DFT code, r²SCAN DFPT Γ-point phonons, permittivity and Born charges with their ground state (8 atoms, 5×5×5 k-mesh, 5×5×5 k-mesh for the density and further k-points of its own for the field's response): 24 s on 16 vCPUs (AMD EPYC).", "pydefect, finite-size charge corrections, 23 runs: 2 to 3 s each on 4 vCPUs, summing to 47 s.", "Its runs, timed or not, include those on the perfect crystal, and any on an element, but not those behind its hull of competing phases."]}}